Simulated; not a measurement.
{"formula": "C7H5NSSe", "space_group": "P2_1/c", "property": "band gap", "method": {"name": "HSE06, without phonons or spin–orbit coupling, but for the values that name the coupling", "program": "dft", "known_error": ""}, "notes": ["HSE06's band edges were sought on its k-mesh, at points where the ground state's bands lie at or near their edges, and where its own levels pointed to a narrower gap. So a place that symmetry doesn't fix is usually taken from those bands, and is only rough.", "Coordinates of k are in the reciprocal axes of the conventional cell."], "structure": {"cell": {"a": 8.046, "b": 6.012, "c": 15.555, "beta": 108.55}, "sites": [["C", "4e", 0.0042, 0.1464, 0.1248], ["C", "4e", 0.0542, 0.6892, 0.8282], ["C", "4e", 0.0956, 0.0411, 0.9092], ["C", "4e", 0.2148, 0.7098, 0.813], ["C", "4e", 0.2573, 0.0599, 0.8953], ["C", "4e", 0.3155, 0.6032, 0.3469], ["C", "4e", 0.479, 0.7186, 0.6021], ["H", "4e", 0.0264, 0.0438, 0.6968], ["H", "4e", 0.0477, 0.1699, 0.9441], ["H", "4e", 0.1307, 0.1652, 0.1147], ["H", "4e", 0.2597, 0.5846, 0.7755], ["H", "4e", 0.3585, 0.1402, 0.4637], ["N", "4e", 0.376, 0.2324, 0.9228], ["Se", "4e", 0.3012, 0.58, 0.0797], ["S", "4e", 0.4828, 0.0246, 0.1624]], "relaxed_in": "r²SCAN+rVV10", "starting_structure": "a measured one from the Crystallography Open Database"}, "values": {"band_gap_eV": 3.24, "gap_type": "indirect", "valence_top_at": "near k = (0, 0.43, 0)", "conduction_bottom_at": "near k = (0.5, 0.47, −0.08)", "least_direct_gap_eV": 3.27, "least_direct_gap_at": "near k = (0.47, 0.46, 0.04)", "band_gap_with_spin_orbit_eV": 3.23}, "ground_state": {"method": "r²SCAN+rVV10", "program": "dft", "energy_above_hull_meV_per_atom": 203, "band_gap_eV": 2.63, "magnetic_order": "none"}, "notes_on_the_results": {"notes": ["The gap with spin–orbit coupling is HSE06's, less the 0.01 eV that the coupling takes from the gap in r²SCAN on this structure."]}, "run_times": {"this_property": ["HSE06 single point with band energies (60 atoms, 12 k-points, bands at 9 k-points): 53 s on 32 vCPUs (Intel Xeon).", "r²SCAN single point, 2 runs (60 atoms): 8 s (12 k-points) and 54 s (60 k-points) on 16 vCPUs.", "r²SCAN single point with band energies, 3 runs (60 atoms, 12 k-points): from 20 s (bands at 44 k-points) to 42 s (bands at 28 k-points) on 16 vCPUs, summing to 85 s.", "r²SCAN+SOC single point with band energies (60 atoms, 12 k-points, with a search for the band edges over many further k-points): 24 s on 16 vCPUs (Intel Xeon).", "Together these used 74 vCPU-minutes.", "Of these, the runs added for a study of the band edges with spin–orbit coupling (methods run: r²SCAN, r²SCAN+SOC) used 46 vCPU-minutes.", "A calculation may also rest on runs that weren't added for it."]}}